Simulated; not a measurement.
{"formula": "Fr2Pt3S4", "space_group": "Fmmm", "property": "spin–orbit splittings at the band edges", "method": {"name": "r²SCAN with spin–orbit coupling", "program": "dft", "known_error": "In our tests on 11 semiconductors with no atom heavier than tellurium, r²SCAN's split-off energies were typically 5% under the measured ones (in Carrier and Wei, arXiv:cond-mat/0403409), while its gaps are usually too narrow, and its spin splittings have had only one test against measurement (Sakano et al., arXiv:1205.3005)."}, "notes": ["The bands, and so the gap, were made self-consistent with spin–orbit coupling, with no atom moved.", "The crystal has an inversion, which with time reversal keeps every level twofold, so no band's spins are split.", "Coordinates of k are in the reciprocal axes of the conventional cell.", "The remaining notes are on the crystal's structure and ground state.", "Nearly all the compounds of Fr from which the hull is built are copies of like elements' compounds, so a missing competing phase is likelier than usual.", "The gap in r²SCAN+rVV10 is typically 20 to 30% too narrow, by our tests."], "values": {"r²SCAN_gap_without_the_coupling_eV": 1.83, "r²SCAN_gap_with_the_coupling_eV": 1.8, "valence_top_at": "zone-boundary point k = (0, 1, 1)", "conduction_bottom_at": "near k = (0.37, 0, 1)", "valence_spin_splitting_meV": 0, "valence_spin_splitting_coefficient_α_eV_Å": 0, "conduction_spin_splitting_meV": 0, "conduction_spin_splitting_coefficient_α_eV_Å": 0}, "structure": {"cell": {"a": 6.443, "b": 10.972, "c": 13.789}, "sites": [["Fr", "8i", 0, 0, 0.3436], ["Pt", "4a", 0, 0, 0], ["Pt", "8e", 0.25, 0.25, 0], ["S", "16m", 0, 0.1681, 0.1067]], "relaxed_in": "r²SCAN+rVV10", "starting_structure": "a guess, made by putting other elements into another crystal's structure, with its cell estimated from like compounds, by learned potentials and a fit to DFT's volumes"}, "ground_state": {"method": "r²SCAN+rVV10", "program": "dft", "energy_above_hull_meV_per_atom": 0, "magnetic_order": "none"}, "notes_on_the_results": {"notes": ["Without the coupling, neither edge is a threefold level that lies clear of the other bands, so no split-off energy is given."]}, "run_times": {"this_property": ["r²SCAN single point, 2 runs (9 atoms): 11 s (45 k-points) and 27 s (192 k-points) on 4 vCPUs (Intel Xeon).", "r²SCAN single point with band energies, 3 runs (9 atoms, 45 k-points): from 15 s (bands at 17 k-points) to 34 s (bands at 66 k-points) on 4 vCPUs (Intel Xeon), summing to 77 s.", "r²SCAN+SOC single point with band energies (9 atoms, 45 k-points, with a search for the band edges over many further k-points): 2.7 min on 16 vCPUs (Intel Xeon).", "Together these used 50 vCPU-minutes."]}}